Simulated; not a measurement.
{"formula": "Na3Bi", "space_group": "P6_3/mmc", "property": "quasiparticle band gap", "method": {"name": "G₀W₀ from HSE06, without phonons or spin–orbit coupling", "program": "dft", "known_error": "We have no test from so narrow a gap in HSE06, and in our tests on nine simple compounds of Tl, Pb or Bi, G₀W₀ from r²SCAN was 0.7 eV too wide on average without spin–orbit coupling."}, "notes": ["Spin–orbit coupling on Bi can narrow the gap by tenths of an eV or more where its p or d states form a band edge, above all a degenerate one.", "The DFT code gives the quasiparticle levels, and our own scripts extrapolate them in plane waves and k-points and interpolate them onto a denser mesh of k-points."], "caution": "Some of these results are doubtful; see the notes after them.", "structure": {"cell": {"a": 5.397, "c": 9.601}, "sites": [["Na", "2b", 0, 0, 0.25], ["Na", "4f", "1/3", "2/3", 0.5832], ["Bi", "2c", "1/3", "2/3", 0.25]], "relaxed_in": "r²SCAN+rVV10", "starting_structure": "a measured one from the Crystallography Open Database"}, "values": {"band_gap_eV": 0.55, "gap_type": "direct", "valence_top_at": "Γ", "conduction_bottom_at": "Γ", "least_direct_gap_eV": 0.55, "numerical_error_eV": 0.06, "quasiparticle_weight_at_valence_top": 0.68, "quasiparticle_weight_at_conduction_bottom": 0.71, "gap_between_the_same_states_in_HSE06_eV": 0.25, "gap_between_the_same_states_with_bare_exchange_eV": 3.8, "band_gap_with_spin_orbit_eV": null}, "measured": ["Measured on Na3Bi (6-layer polytype, P63/mmc): band gap 0.07 eV (film, 3 layers, 4.5 K, scanning tunnelling spectroscopy).", "Measured on Na3Bi (6-layer polytype, P63/mmc): band gap 0.07 eV (film, 4 layers, 4.5 K, scanning tunnelling spectroscopy).", "Measured on Na3Bi (bilayer (two triple layers), (001) oriented, P63/mmc): band gap 0.41 eV (few layers, film, 2 layers, 5 K, scanning tunnelling spectroscopy)."], "ground_state": {"method": "r²SCAN+rVV10", "program": "dft", "energy_above_hull_meV_per_atom": 0, "band_gap_eV": 0.28, "band_gap_with_spin_orbit_eV": 0.0, "magnetic_order": "none"}, "notes_on_the_results": {"notes": ["On 75 k-points, with the screening and the empty bands cut off at 100 eV, G₀W₀'s gap is an unconverged 0.47 eV. Extrapolating the mesh, from 32 and 75 points, changes that by +0.02 eV. Extrapolating the basis, by runs with harder PAW files and cutoffs of up to 260 eV on a coarser mesh, and by a remainder that is fitted to higher cutoffs in small cells, changes it by +0.06 eV. The numerical error is about ±0.06 eV, mostly from the basis.", "A gap as narrow as HSE06's screens too strongly, and one step of GW from it is unreliable.", "The gap with spin–orbit coupling isn't given as a value. The coupling leaves r²SCAN with little or no gap. Adding its shifts all the same would leave 0.24 eV, which may be far out."]}, "run_times": {"this_property": ["G₀W₀@HSE06 quasiparticle energies with their ground state, 2 runs (8 atoms, 592 bands, 100 eV screening cutoff): 18 s (4 k-points) and 76 s (32 k-points) on 4 vCPUs (AMD EPYC).", "G₀W₀@HSE06 quasiparticle energies with their ground state, 4 runs (8 atoms): from 14 s (4 k-points, 642 bands, 105 eV screening cutoff) to 38 s (4 k-points, 2,356 bands, 260 eV screening cutoff) on 16 vCPUs (AMD EPYC), summing to 90 s.", "r²SCAN+rVV10 single point with band energies, 2 runs (8 atoms, 144 k-points): 5 s (bands at 1 k-point) and 6 s (bands at 9 k-points) on 4 vCPUs (AMD EPYC).", "r²SCAN single point, 2 runs (8 atoms): 7 s (196 k-points) and 10 s (75 k-points) on 4 vCPUs (AMD EPYC).", "r²SCAN single point with band energies, 2 runs (8 atoms, 144 k-points): 6 s (bands at 3 k-points) and 11 s (bands at 64 k-points) on 4 vCPUs (AMD EPYC).", "r²SCAN+SOC single point with band energies (8 atoms, 75 k-points, with a search for the band edges over many further k-points): 7 s on 16 vCPUs (AMD EPYC).", "r²SCAN single point with band energies (8 atoms, 144 k-points, bands at 1 k-point): 6 s on 4 vCPUs (AMD EPYC).", "Together these used 36 vCPU-minutes."]}}